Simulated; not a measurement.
{"formula": "CaLa2GeN", "space_group": "P4/mmm", "property": "plasma frequency and Fermi velocity", "method": {"name": "r²SCAN", "program": "The DFT code and BoltzTraP2 26.3.1", "known_error": "In our tests on 28 metals, its plasma frequencies missed the measured ones by 13% in the median and were mostly too high, most of all in the magnets Fe and FeSn, at 1.7 and 2.6 times the measured."}, "notes": ["BoltzTraP2 interpolated the bands from 168 irreducible k-points. The sums over the Fermi surface are at 300 K, without spin–orbit coupling. The plasma frequency is Drude's, unscreened. All electrons are taken to have one mean free path λ, which isn't calculated. Correlations that make electrons heavier are left out."], "structure": {"cell": {"a": 5.026, "c": 4.811}, "sites": [["Ca", "1a", 0, 0, 0], ["La", "2e", 0, 0.5, 0.5], ["Ge", "1c", 0.5, 0.5, 0], ["N", "1b", 0, 0, 0.5]], "relaxed_in": "r²SCAN", "starting_structure": "a calculated one from the Alexandria database"}, "values": {"plasma_frequency_eV": 3.35, "rms_fermi_velocity_1e5_m_per_s": 4.89, "resistivity_times_mean_free_path_1e-16_ohm_m2": 22.0, "lowest_plasma_frequency_eV": 3.18, "highest_plasma_frequency_eV": 3.43, "resistivity_times_mean_free_path_along_best_axis_1e-16_ohm_m2": 20.8, "resistivity_times_mean_free_path_along_worst_axis_1e-16_ohm_m2": 24.8}, "ground_state": {"method": "r²SCAN", "program": "dft", "energy_above_hull_meV_per_atom": 33, "magnetic_order": "none"}, "notes_on_the_results": {"notes": ["The plasma frequency is 3.43 eV in the ab plane and 3.18 along c, with a root mean square of 3.35. On their own k-mesh, these sums have 0.44 states per eV and atom at the Fermi level.", "The resistivity times λ is 20.8 × 10⁻¹⁶ Ω m² in the ab plane and 24.8 along c, with a harmonic mean of 22.0."]}, "run_times": {"this_property": ["r²SCAN single point with band energies, 3 runs (5 atoms, 360 k-points): from 8 s (bands at 70 k-points) to 12 s (bands at 320 k-points) on 4 vCPUs (AMD EPYC), summing to 29 s.", "BoltzTraP2, band interpolation and Boltzmann transport, 2 runs (5 atoms, 5 bands): 3 s (70 irreducible k-points) and 4 s (168 irreducible k-points) on 4 vCPUs (AMD EPYC).", "Together these used 2.4 vCPU-minutes."]}}